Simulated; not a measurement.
{"formula": "CoRu7", "space_group": "P-6m2", "property": "dilute substitutional solute", "of": {"solute": "Si"}, "method": {"name": "r²SCAN supercell, relaxed in a fixed cell and corrected for its strain", "program": "dft", "known_error": "In pure non-magnetic metals, plain r²SCAN missed 22 measured heats of solution by 0.13 eV on average and up to 0.5, 32 changes of volume by 0.6 Å³ and up to 3.8, with transition metals' the worst, and 18 bindings with a vacancy by 0.07 eV and up to 0.2, and all three heats at saturation were 0.3 to 0.7 eV too high; no compound was checked; no magnet was checked in this functional."}, "notes": ["One atom of Si took the place of one of Ru or Co in an antiferromagnetic supercell of 64 atoms that repeats every 10.0 Å, and the atoms were relaxed in the fixed cell. Each of six unlike sites was calculated.", "No site between the atoms was calculated. Each relaxation kept its starting symmetry, so a lower form with less would have been missed. Zero-point motion and the entropy of vibrations are left out.", "An element's sites are numbered in the order in which the structure lists them.", "The remaining notes are on the crystal's structure and ground state.", "r²SCAN puts the magnetic metals Cr, Fe and Co too low in energy beside many of their compounds, so one that has been made can seem unstable, most of all where that element is among its competing phases.", "r²SCAN can give a metal moments that are too large, or that the real one lacks, and can choose the wrong order."], "caution": "The crystal's structure or ground state is in some doubt; see the notes after the results.", "structure": {"cell": {"a": 5.368, "c": 4.224}, "sites": [["Co", "1a", 0, 0, 0], ["Ru", "1d", "1/3", "2/3", 0.5], ["Ru", "3j", 0.5001, 0.4999, 0], ["Ru", "3k", 0.838, 0.162, 0.5]], "relaxed_in": "r²SCAN", "starting_structure": "an ordered model of a disordered alloy, made by putting other elements into a structure from the Materials Project or the Crystallography Open Database and relaxing it with the learned potential PET-OMat"}, "values": {"replaces": "Ru", "site": ["Ru", "3k", 0.838, 0.162, 0.5], "heat_of_solution_from_its_element_eV": -0.79, "chemical_potential_of_the_replaced_atom_for_that_heat_from_its_element_eV": 0.0, "heat_of_solution_at_saturation_eV": 0.53, "change_of_volume_Å3_per_solute_atom": -1.3}, "ground_state": {"method": "r²SCAN", "program": "dft", "energy_above_hull_meV_per_atom": 77, "magnetic_order": "antiferromagnetic"}, "notes_on_the_results": {"notes": ["Its heat of solution on Ru3 is −0.79 eV, counted from Si (space group Fd-3m), so dissolving it gives off heat. That is for the growth of the host that favours the solute most, with a chemical potential, counted from the element at 0 K, of 0.00 eV for Ru, in equilibrium with elemental Co. It would be −0.78 eV on Ru2, −0.77 eV on Ru3, −0.76 eV on Ru2, −0.73 eV on Co and −0.66 eV on Ru1, in the growth that favours each. At saturation the heat on Ru3 is 0.53 eV, with chemical potentials, counted from the elements at 0 K, of −1.32 eV for Si and 0.00 eV for Ru, in equilibrium with elemental Co and solid RuSi from the Materials Project. The higher that is, the less dissolves. The host lies 77 meV per atom above its competing phases, which set the chemical potentials. Its own atoms' are on average that much higher, and one element's may be several times that, which would shift the heats.", "Relaxing moves the nearest atoms: 2 Co by 0.01 Å outwards on average; 10 Ru by 0.01 Å inwards on average. By the cell's stress and the host's bulk modulus, each atom of Si would shrink the crystal by 1.3 Å³, or 10% of a mean atom's volume. The Si itself has next to no moment. The cell has a net moment of 0.21 μB.", "The remaining notes are on the crystal's structure and ground state.", "A non-collinear magnetic order, of which none was calculated, is likely to be lower."]}, "run_times": {"this_property": ["Choice of a supercell: 3 s on 16 vCPUs (AMD EPYC).", "r²SCAN single point, 7 runs (spin-polarised): from 58 s (16 atoms, 768 k-points) to 8.2 min (64 atoms, 192 k-points) on 16 vCPUs (AMD EPYC), summing to 33 min.", "r²SCAN single point, 2 runs (64 atoms, 192 k-points, spin-polarised): 6.0 to 6.5 min each on 32 vCPUs (AMD EPYC).", "r²SCAN relaxation in a fixed cell, 12 runs (64 atoms, 3×3×3 k-mesh, spin-polarised): from 2.6 min to 5.4 min (both of those: 4 steps) on 16 vCPUs (AMD EPYC), summing to 41 min.", "Together these used 26 vCPU-hours.", "Its runs, timed or not, include those on the perfect crystal, but not any shared ones behind its elements' energies and its competing phases."]}}